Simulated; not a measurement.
{"formula": "TlI3", "space_group": "Pnma", "property": "spin–orbit splittings at the band edges", "method": {"name": "r²SCAN with spin–orbit coupling", "program": "dft", "known_error": "In our tests on 11 semiconductors with no atom heavier than tellurium, r²SCAN's split-off energies were typically 5% under the measured ones (in Carrier and Wei, arXiv:cond-mat/0403409), while its gaps are usually too narrow, and its spin splittings have had only one test against measurement (Sakano et al., arXiv:1205.3005)."}, "notes": ["The bands, and so the gap, were made self-consistent with spin–orbit coupling, with no atom moved.", "The crystal has an inversion, which with time reversal keeps every level twofold, so no band's spins are split.", "Coordinates of k are in the reciprocal axes of the conventional cell.", "The remaining notes are on the crystal's structure and ground state.", "The gap of a halide in r²SCAN+rVV10 is typically 25 to 35% too narrow, by our tests.", "With spin–orbit coupling a gap in r²SCAN+rVV10 is usually too narrow, so it needn't be nearer the real one than the gap without."], "structure": {"cell": {"a": 10.451, "b": 6.35, "c": 9.499}, "sites": [["Tl", "4c", 0.1682, 0.25, 0.0251], ["I", "4c", 0.1239, 0.25, 0.5421], ["I", "4c", 0.3497, 0.25, 0.3423], ["I", "4c", 0.4153, 0.25, 0.7633]], "relaxed_in": "r²SCAN+rVV10", "starting_structure": "a calculated one from the Materials Project"}, "values": {"r²SCAN_gap_without_the_coupling_eV": 1.69, "r²SCAN_gap_with_the_coupling_eV": 1.52, "valence_top_at": "near k = (0, 0.27, 0.42)", "conduction_bottom_at": "near k = (0, 0, 0.42)", "valence_spin_splitting_meV": 0, "valence_spin_splitting_coefficient_α_eV_Å": 0, "conduction_spin_splitting_meV": 0, "conduction_spin_splitting_coefficient_α_eV_Å": 0}, "ground_state": {"method": "r²SCAN+rVV10", "program": "dft", "energy_above_hull_meV_per_atom": 0, "magnetic_order": "none"}, "notes_on_the_results": {"notes": ["Without the coupling, neither edge is a threefold level that lies clear of the other bands, so no split-off energy is given."]}, "run_times": {"this_property": ["r²SCAN single point, 2 runs (16 atoms): 11 s (16 k-points) and 16 s (60 k-points) on 4 vCPUs (AMD EPYC).", "r²SCAN single point with band energies, 4 runs (16 atoms, 16 k-points): from 12 s (bands at 28 k-points) to 18 s (bands at 43 k-points) on 16 vCPUs (AMD EPYC), summing to 59 s.", "r²SCAN single point with band energies (16 atoms, 16 k-points, bands at 7 k-points): 12 s on 4 vCPUs (AMD EPYC).", "r²SCAN+SOC single point with band energies (16 atoms, 16 k-points, with a search for the band edges over many further k-points): 25 s on 16 vCPUs (AMD EPYC).", "Together these used 25 vCPU-minutes."]}}